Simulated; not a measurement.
{"material": "amorphous Si₈₆Ca₁₄ oxynitride with 59% N", "nominal_atomic_percent": {"Ca": 5.75, "N": 34.78, "O": 24.17, "Si": 35.3}, "how_its_cells_were_made": "The learned potential PET-MAD-S 1.6 cooled 6 melts of about 99 atoms (starting temperature 3700 to 4000 K) at 81 to 89 K/ps, with its pressure corrected to DFT's, to 45% of their starting temperature, and then to 300 K in a few ps. VASP, in r²SCAN+rVV10 without spin, then relaxed each glass's atoms and volume at 0 K. Springs kept the hot anions from pairing. So fast a quench leaves more disorder than a real glass has, and the composition may really crystallise or unmix.", "cells": 6, "density": {"method": "The volume that VASP's r²SCAN+rVV10 gave after the learned potential's quench.", "known_error": "It was 4% from the measured density (root mean square) in 45 oxide glasses and dense films.", "g_per_cm3": 2.81}, "thermal_conductivity": {"method": "Calculated by the harmonic theory of Allen and Feldman, in r²SCAN+rVV10 without spin, by our plane-wave PAW DFT code. That relaxed each cell's atoms again at its volume, to 0.003 eV/Å, and found its force constants by perturbation theory, at 500 eV and Γ. They were interpolated to 4×4×4 wavevectors, with the long-ranged forces of the Born charges. A mode's diffusivity sums its couplings to the others by the heat flux, and we gave that sum's delta function a Gaussian's standard deviation of 1.5 to 1.7 meV, which is four spacings of the lower half of the modes. The modes have Bose–Einstein statistics, and the structure is frozen at every temperature. Anharmonicity, the long free paths of sound waves, any electrons' heat and a film's interfaces are left out.", "known_error": "It usually reads low, and it failed its check on films. For about 55 bulk oxide glasses at room temperature, it gave a median 0.8 of the measured value, and 0.65 to 1.1 for eight in ten. About a quarter of those were measured as diffusivities, which we multiplied by our own heat capacities. For 19 oxide and nitride films the median was 0.8 too, but that range was 0.5 to 1.6, and it predicted the changes between one laboratory's films no better than assuming none. In–Zn and In–Ga–Zn oxides read 0.45 to 0.75, and no oxide of Hf or Zr could be checked. Other temperatures are nearly unchecked, and the cold values can be much lower still, as Si₃N₄'s was at 100 K.", "numerical_tests": "In tests on three to fourteen oxide cells each, other k-points, a higher cutoff or HSE06 moved the value at 300 K by under 2%. Twice the atoms moved Al₂O₃'s by 2%, and SiO₂'s by −1 ± 8%. VASP's force constants, with our own sum, agreed within 3% in two cells.", "at_300_k_w_per_m_k": 1.07, "its_standard_error_over_the_cells": 0.03, "by_cell_at_300_k_w_per_m_k": {"1": 0.994, "2": 1.03, "3": 1.15, "4": 1.11, "5": 1.12, "6": 1.04}, "thermal_diffusivity_at_300_k_mm2_per_s": 0.544, "by_temperature_w_per_m_k": {"100 K": 0.439, "150 K": 0.673, "200 K": 0.847, "250 K": 0.976, "300 K": 1.07, "400 K": 1.21, "500 K": 1.29, "600 K": 1.34}}, "minimum_thermal_conductivity": {"method": "Cahill and Pohl's formula, for comparison, with the speeds of sound from Voigt's averages of VASP's r²SCAN+rVV10 elastic constants. For those a learned potential proposed how the ions follow a strain.", "known_error": "For about 75 oxides and nitrides, the value at 300 K was a median 1.0 times the measured one, and 0.7 to 1.6 for eight in ten. Such cells' Young's moduli average about a fifth under the measured ones, so the speeds are probably a tenth low.", "longitudinal_and_transverse_speeds_km_per_s": [8.13, 4.62], "at_300_k_w_per_m_k": 1.4, "at_high_temperature_w_per_m_k": 1.8}, "thermodynamics": {"method": "Our harmonic sums over the same r²SCAN+rVV10 modes of our DFT code, at constant volume.", "known_error": "They weren't checked against measurements. They leave out anharmonicity, expansion, the glass transition and the configurational entropy.", "heat_capacity_j_per_g_k": {"100 K": 0.212, "150 K": 0.362, "200 K": 0.494, "250 K": 0.607, "300 K": 0.701, "400 K": 0.843, "500 K": 0.937, "600 K": 1.0}, "vibrational_entropy_at_300_k_j_per_k_and_mole_of_atoms": 12.5, "zero_point_energy_mev_per_atom": 104.0}, "vibrations": {"method": "Our sums over the same harmonic r²SCAN+rVV10 modes and Allen–Feldman diffusivities of our DFT code, with the cells pooled. A participation ratio is 1 where all atoms share a mode's energy equally.", "known_error": "They weren't checked against measurements. In four cells of various glasses, VASP's wavenumbers agreed within about 5 cm⁻¹ (root mean square). So small a cell describes the lowest band poorly, and overstates a localised mode's participation ratio.", "columns": ["per cent of the modes", "their mean diffusivity in mm²/s", "per cent of the conductivity at 300 K", "their mean participation ratio at Γ", "per cent of the infrared intensity at Γ, by the Born charges of every cell"], "by_wavenumber_per_cm": {"0 to 100": [2.9, 1.112, 10.0, 0.13, 0.4], "100 to 200": [10.5, 0.728, 22.8, 0.34, 1.4], "200 to 300": [12.6, 0.662, 23.0, 0.45, 2.0], "300 to 400": [13.2, 0.564, 18.4, 0.47, 4.0], "400 to 500": [11.8, 0.461, 11.8, 0.46, 6.9], "500 to 600": [7.4, 0.357, 4.8, 0.4, 5.0], "600 to 700": [7.4, 0.302, 3.3, 0.34, 6.2], "700 to 800": [7.9, 0.224, 2.1, 0.3, 11.2], "800 to 900": [7.5, 0.226, 1.6, 0.24, 19.9], "900 to 1000": [6.9, 0.202, 1.0, 0.18, 21.4], "1000 to 1100": [6.4, 0.243, 0.8, 0.17, 13.3], "1100 to 1200": [4.5, 0.222, 0.4, 0.11, 6.6], "1200 to 1300": [0.9, 0.115, 0.0, 0.04, 1.5], "1300 to 1400": [0.1, 0.03, 0.0, 0.02, 0.2]}}, "dielectric_response": {"method": "Perturbation theory in r²SCAN+rVV10 by our DFT code, on a shifted 2×2×2 mesh, with the ions' part from the harmonic modes at Γ. One soft mode can dominate that part in a cell, so these are medians over every cell.", "known_error": "These weren't themselves checked against measurements. In 356 oxide cells both constants were a median 2% above those of a method in VASP, whose static constant erred by about 25% against measured oxides. That one was 1.6 to 1.8 times too high for five of nine films with much La or Zr, and only 0.4 to 0.6 of the four highest measured constants, those of Nb₂O₅, SrTa₂O₆, LaLuO₃ and a bismuth borate.", "electronic_dielectric_constant": 3.33, "static_dielectric_constant": 8.37, "mean_born_charges_e": {"Ca": 2.45, "N": -2.27, "O": -1.93, "Si": 3.16}}, "run_times": ["r²SCAN+rVV10 relaxation, perturbation theory with a field and Allen–Feldman sums in our DFT code, 6 runs (97 to 102 atoms): 316 to 426 s each on 16 vCPUs (AMD EPYC)."]}